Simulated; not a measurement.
{"material": "amorphous SiO₂/largely crystalline HfO₂ with an oxide layer of 75% Dy and 25% Ce", "family": "dipole layers between amorphous silica and largely crystalline hafnia", "design": {"dopant": "Ce", "codopant": "Dy", "share": 75}, "added_cations_1e14_per_cm2": {"Ce": 1.81, "Dy": 5.44}, "method": "Learned potentials made this structure. NEP89 quenched the two films, and PET-MAD relaxed them, and then, with every mass set to 25 u, melted the middle of the stack at 5000 K, held it at 3200 K for 4.5 ps, cooled it to 1400 K in 9 ps and then to 100 K, and relaxed it. r²SCAN in our DFT code at 500 eV (PAW, Γ point, dipole correction) then relaxed it for up to 12 steps, towards 0.12 eV/Å. Atoms tagged 0 stayed where the potentials put them, and those tagged 2 moved as one body. The undoped stacks' and crystalline oxides' values were calculated beforehand in our DFT code, with the same PAW files. A threshold shift is the vacuum step of a blank, which is the same stack with a layer of HfO₂, less this stack's. The learned potential is poor for open 4f shells, so it melted Y in place of Dy, and only the DFT relaxation tells the two apart. There Dy is trivalent, with its 4f electrons held in the core, so their levels are left out of the gap.", "check_against_measurements": "This method missed its check: for six elements, differences between mean shifts were 0.32 V off, where 0.25 was allowed and predicting no change gives 0.44. That supports a large change's direction, and not its size. The other quantities are unchecked. No measured shift was compared for Ce. Measured with Dy alone, in other stacks: about −0.25 V from a 1 nm cap, of which an unknown share reached the interface (Van Elshocht et al., Journal of Vacuum Science and Technology B 27, 209, 2009).", "limits": "There is no silicon channel, gate metal or fixed charge, and the layer was put at the interface by hand. The potentials have no explicit long-range electrostatics. PET-MAD's energies favour large dipoles more than r²SCAN's do, so it probably exaggerates differences between layers. The slab's free faces can set its gap. The melt's height is fixed by an assumed volume for each oxide, which the added thickness mostly repeats.", "note": "This is one small glass. Its step scatters from glass to glass by 0.6 to 1.2 V, depending on the layer, so only the mean of many is a prediction. A state's shares are as our DFT code divides it among the atoms, and another division would give other shares.", "caution": "Some of these results are doubtful; see the notes after them.", "zero_of_the_shifts": "The blank only adds HfO₂ to HfO₂, which should shift nothing, yet its vacuum step lies 0.26 ± 0.05 V from that of the stack with no layer, for an unknown cause. So the zero of these shifts is unsure by about that much, and those from the blank were mostly more negative than the measured ones.", "threshold_shift_of_all_cells_V": {"mean": -0.515, "standard_error": 0.065, "cells": 123, "mean_from_the_stack_with_no_layer": -0.246}, "r2SCAN": {"vacuum_step_hafnia_less_silica_eV": 0.023, "slab_gap_eV": 1.022, "highest_filled_state_shares": {"O": 0.95, "Si": 0.0, "Hf": 0.05, "Dy": 0.0, "Ce": 0.0}, "lowest_empty_state_shares": {"O": 0.04, "Si": 0.0, "Hf": 0.0, "Dy": 0.0, "Ce": 0.95}, "threshold_shift_V": -0.973, "largest_force_left_eV_per_angstrom": 0.091, "dopants": {"Ce": {"effective_coordination_number": 4.29, "oxygen_bond_angstrom": 2.197, "share_of_its_oxygens_on_Si": 0.33, "share_of_its_oxygens_on_Hf": 0.67}, "Dy": {"effective_coordination_number": 5.46, "oxygen_bond_angstrom": 2.273, "share_of_its_oxygens_on_Si": 0.48, "share_of_its_oxygens_on_Hf": 0.52}}, "Si_O_Si_bridges": 42, "oxygens_on_one_Si": 12, "O_O_bonds": 0}, "structure_from_the_learned_potentials": {"cell_angstrom": [10.5, 10.5, 29.0], "elements": "O O O O Si O O Si O O O Si O O Si O O Si O O O O O O O O O O Si O Si O Si O O Si O Si O O O O Si O Si O O Si O O Si Si Si O O Si O O O O O Si Si O Si Si O Si Si Si O O O O O O O O O O Hf Hf Hf Hf Hf O Hf O O Hf Hf O O O O O O O O Hf O O O Hf Hf O Hf O O Hf Hf O Hf O O Hf O O O O O O Hf O O Hf Hf Hf O O Hf Hf Hf O Hf O O O O O O O O O Dy O Dy O Dy Ce O O O O Dy O Ce O O Dy O Dy O O O", "tags": "010000101011000010001100101101100111011101101010101010001111111000110110212121212221211122121222221122121221111222212111122112112111222211111221111111111111111111111", "positions_angstrom": [[1.927, 1.31, 7.571], [5.168, 10.229, 14.178], [3.949, 4.829, 5.8], [0.362, 1.265, 5.45], [1.901, 1.433, 5.938], [4.692, 8.739, 5.316], [5.51, 6.761, 11.606], [2.369, 4.428, 5.93], [0.595, 3.759, 11.808], [0.579, 6.617, 7.374], [1.39, 6.906, 11.987], [4.24, 3.975, 14.251], [9.398, 4.539, 7.151], [5.057, 4.369, 8.001], [8.849, 8.543, 5.996], [2.846, 0.21, 5.424], [9.95, 1.249, 11.682], [0.757, 1.27, 8.688], [10.086, 7.746, 5.275], [2.122, 8.178, 5.795], [6.665, 1.825, 14.281], [9.391, 7.35, 12.841], [7.41, 8.107, 5.363], [7.438, 3.297, 8.376], [5.487, 3.346, 10.303], [5.612, 6.641, 6.61], [4.896, 7.794, 9.31], [0.26, 9.246, 11.895], [5.364, 5.053, 6.57], [0.414, 5.078, 9.506], [4.103, 3.216, 11.118], [6.166, 9.104, 7.434], [8.04, 3.655, 6.899], [2.85, 4.161, 10.552], [9.918, 7.489, 10.095], [8.811, 8.374, 9.251], [9.86, 1.13, 7.883], [10.412, 2.477, 12.64], [3.727, 1.651, 11.133], [0.865, 2.613, 9.527], [2.357, 2.89, 5.377], [7.676, 9.886, 13.572], [6.102, 7.021, 10.137], [6.804, 4.389, 6.089], [1.203, 3.933, 10.334], [1.598, 4.3, 7.386], [4.024, 9.611, 11.887], [5.981, 8.136, 6.126], [6.082, 0.733, 11.892], [1.528, 5.65, 5.175], [4.73, 0.346, 11.095], [9.491, 1.085, 6.296], [6.217, 4.125, 9.096], [8.904, 10.156, 5.844], [3.611, 9.394, 7.622], [0.962, 7.053, 5.857], [4.37, 3.894, 12.575], [9.045, 9.877, 9.888], [7.369, 7.997, 9.884], [0.971, 0.111, 9.783], [6.681, 5.597, 9.554], [6.496, 0.474, 13.454], [3.905, 9.418, 13.522], [8.875, 8.168, 7.57], [4.966, 9.235, 8.513], [0.256, 5.11, 7.889], [5.497, 4.793, 14.848], [10.459, 7.615, 11.65], [3.306, 9.262, 6.023], [10.264, 10.381, 10.856], [5.075, 10.447, 9.571], [8.444, 2.309, 6.076], [2.466, 6.505, 23.762], [0.308, 3.093, 19.032], [2.462, 1.256, 23.765], [6.114, 0.171, 20.311], [5.964, 8.946, 23.821], [9.47, 0.236, 20.161], [4.211, 1.296, 21.811], [3.665, 5.095, 17.793], [9.465, 5.134, 22.291], [4.214, 2.549, 23.395], [0.715, 7.798, 23.393], [9.592, 6.371, 16.675], [7.713, 7.798, 23.393], [3.552, 0.387, 16.828], [0.655, 6.683, 19.594], [6.103, 8.0, 16.014], [7.713, 1.298, 21.81], [0.714, 2.548, 23.394], [0.758, 1.192, 19.604], [2.465, 8.946, 23.825], [8.249, 5.351, 17.84], [0.716, 4.02, 22.005], [0.71, 1.297, 21.809], [2.465, 3.697, 23.823], [9.463, 6.502, 23.763], [7.711, 6.548, 21.808], [2.489, 8.138, 16.308], [2.807, 9.206, 17.981], [5.962, 6.505, 23.763], [9.464, 3.694, 23.816], [4.614, 9.711, 18.73], [2.467, 10.384, 22.296], [9.673, 9.786, 17.356], [5.964, 1.256, 23.765], [5.964, 5.134, 22.292], [3.015, 5.101, 14.291], [5.744, 5.29, 20.125], [7.637, 5.777, 19.667], [4.296, 1.021, 19.663], [7.714, 9.271, 22.005], [5.964, 10.385, 22.295], [9.465, 8.942, 23.816], [5.965, 3.696, 23.82], [7.67, 1.144, 19.511], [4.212, 6.546, 21.806], [10.058, 7.881, 18.281], [4.552, 7.415, 18.001], [7.585, 10.164, 17.798], [7.448, 2.776, 16.631], [4.214, 4.019, 22.006], [4.214, 7.796, 23.393], [2.51, 10.02, 14.026], [7.953, 3.102, 19.441], [7.715, 2.549, 23.394], [6.199, 8.686, 17.928], [9.052, 3.294, 17.781], [4.214, 9.269, 22.006], [2.294, 5.212, 20.087], [2.023, 3.939, 18.223], [3.991, 6.212, 19.499], [9.466, 10.384, 22.293], [0.718, 9.27, 22.006], [2.465, 5.134, 22.293], [7.714, 4.021, 22.004], [2.766, 2.323, 19.144], [9.646, 4.281, 16.037], [1.66, 3.221, 16.394], [9.184, 8.308, 15.878], [2.471, 0.034, 20.179], [9.464, 1.252, 23.766], [0.713, 6.545, 21.808], [9.546, 5.545, 20.239], [3.466, 6.305, 12.301], [5.67, 1.835, 18.478], [2.065, 1.219, 15.495], [3.898, 7.81, 13.838], [5.518, 1.58, 16.356], [0.902, 8.46, 14.626], [7.196, 7.59, 19.145], [1.082, 2.191, 13.72], [8.093, 6.076, 15.09], [9.49, 1.293, 17.882], [7.686, 3.847, 14.816], [0.564, 6.448, 15.201], [7.585, 7.822, 14.217], [2.405, 7.716, 19.404], [3.983, 2.569, 14.964], [4.2, 6.622, 16.002], [1.034, 10.232, 18.156], [0.807, 4.296, 14.682], [0.318, 10.233, 15.676], [9.282, 3.264, 13.454], [0.667, 5.571, 17.921]]}, "structure_after_r2SCAN": {"cell_angstrom": [10.5, 10.5, 29.0], "elements": "O O O O Si O O Si O O O Si O O Si O O Si O O O O O O O O O O Si O Si O Si O O Si O Si O O O O Si O Si O O Si O O Si Si Si O O Si O O O O O Si Si O Si Si O Si Si Si O O O O O O O O O O Hf Hf Hf Hf Hf O Hf O O Hf Hf O O O O O O O O Hf O O O Hf Hf O Hf O O Hf Hf O Hf O O Hf O O O O O O Hf O O Hf Hf Hf O O Hf Hf Hf O Hf O O O O O O O O O Dy O Dy O Dy Ce O O O O Dy O Ce O O Dy O Dy O O O", "tags": "010000101011000010001100101101100111011101101010101010001111111000110110212121212221211122121222221122121221111222212111122112112111222211111221111111111111111111111", "positions_angstrom": [[1.927, 1.31, 7.571], [5.002, 10.133, 14.082], [3.949, 4.829, 5.8], [0.362, 1.265, 5.45], [1.901, 1.433, 5.938], [4.692, 8.739, 5.316], [5.475, 6.77, 11.62], [2.369, 4.428, 5.93], [0.549, 3.707, 11.802], [0.579, 6.617, 7.374], [1.295, 6.831, 11.904], [4.027, 3.888, 14.181], [9.398, 4.539, 7.151], [5.057, 4.369, 8.001], [8.849, 8.543, 5.996], [2.846, 0.21, 5.424], [9.833, 1.212, 11.541], [0.757, 1.27, 8.688], [10.086, 7.746, 5.275], [2.122, 8.178, 5.795], [6.477, 1.737, 14.183], [9.287, 7.316, 12.742], [7.41, 8.107, 5.363], [7.438, 3.297, 8.376], [5.438, 3.315, 10.274], [5.612, 6.641, 6.61], [4.875, 7.789, 9.301], [0.197, 9.187, 11.818], [5.364, 5.053, 6.57], [0.372, 5.061, 9.502], [4.036, 3.189, 11.059], [6.166, 9.104, 7.434], [8.04, 3.655, 6.899], [2.803, 4.187, 10.519], [9.86, 7.434, 10.021], [8.763, 8.35, 9.225], [9.86, 1.13, 7.883], [10.223, 2.423, 12.543], [3.593, 1.644, 11.022], [0.863, 2.611, 9.514], [2.357, 2.89, 5.377], [7.51, 9.806, 13.448], [6.064, 7.012, 10.144], [6.804, 4.389, 6.089], [1.16, 3.924, 10.339], [1.598, 4.3, 7.386], [3.843, 9.602, 11.794], [5.981, 8.136, 6.126], [5.927, 0.706, 11.822], [1.528, 5.65, 5.175], [4.58, 0.331, 11.032], [9.491, 1.085, 6.296], [6.207, 4.109, 9.102], [8.904, 10.156, 5.844], [3.611, 9.394, 7.622], [0.962, 7.053, 5.857], [4.295, 3.826, 12.523], [9.006, 9.848, 9.82], [7.326, 7.987, 9.87], [0.952, 0.082, 9.749], [6.645, 5.582, 9.579], [6.329, 0.391, 13.366], [3.701, 9.373, 13.429], [8.875, 8.168, 7.57], [4.966, 9.235, 8.513], [0.256, 5.11, 7.889], [5.255, 4.727, 14.801], [10.373, 7.555, 11.577], [3.306, 9.262, 6.023], [10.22, 10.336, 10.79], [5.024, 10.468, 9.526], [8.444, 2.309, 6.076], [2.128, 6.361, 23.522], [0.007, 2.968, 18.833], [2.124, 1.112, 23.525], [5.805, 0.056, 20.08], [5.626, 8.801, 23.581], [9.146, 0.089, 19.892], [3.873, 1.152, 21.571], [3.343, 5.008, 17.584], [9.127, 4.99, 22.051], [3.876, 2.405, 23.155], [0.378, 7.654, 23.152], [9.3, 6.28, 16.487], [7.375, 7.654, 23.152], [3.302, 0.363, 16.799], [0.313, 6.569, 19.403], [5.83, 7.844, 15.852], [7.376, 1.154, 21.57], [0.377, 2.404, 23.153], [0.437, 1.077, 19.387], [2.127, 8.802, 23.584], [7.928, 5.247, 17.579], [0.378, 3.875, 21.764], [0.372, 1.153, 21.569], [2.127, 3.553, 23.582], [9.125, 6.358, 23.523], [7.374, 6.404, 21.568], [2.193, 8.097, 16.142], [2.504, 9.1, 17.881], [5.625, 6.361, 23.522], [9.127, 3.55, 23.576], [4.328, 9.56, 18.58], [2.129, 10.24, 22.056], [9.338, 9.695, 17.182], [5.626, 1.112, 23.525], [5.626, 4.99, 22.052], [2.802, 5.017, 14.143], [5.391, 5.123, 19.892], [7.303, 5.534, 19.432], [3.987, 0.908, 19.418], [7.376, 9.127, 21.765], [5.626, 10.241, 22.055], [9.127, 8.798, 23.576], [5.627, 3.552, 23.579], [7.331, 1.085, 19.308], [3.874, 6.402, 21.566], [9.76, 7.797, 18.082], [4.226, 7.324, 17.832], [7.245, 10.069, 17.574], [7.179, 2.696, 16.467], [3.876, 3.875, 21.765], [3.876, 7.652, 23.153], [2.321, 9.981, 13.949], [7.655, 3.063, 19.228], [7.377, 2.405, 23.153], [5.905, 8.543, 17.765], [8.789, 3.215, 17.58], [3.876, 9.125, 21.766], [1.967, 5.096, 19.868], [1.722, 3.843, 18.068], [3.675, 6.095, 19.305], [9.128, 10.24, 22.053], [0.38, 9.126, 21.766], [2.127, 4.99, 22.052], [7.376, 3.877, 21.764], [2.449, 2.23, 18.981], [9.374, 4.183, 15.817], [1.388, 3.15, 16.224], [8.86, 8.212, 15.705], [2.151, -0.122, 19.901], [9.127, 1.108, 23.525], [0.375, 6.401, 21.568], [9.216, 5.399, 19.993], [3.36, 6.234, 12.226], [5.415, 1.764, 18.32], [1.763, 1.111, 15.465], [3.698, 7.762, 13.716], [5.295, 1.457, 16.205], [0.654, 8.392, 14.487], [6.878, 7.381, 18.918], [0.802, 2.081, 13.678], [7.862, 5.981, 14.848], [9.164, 1.208, 17.663], [7.444, 3.759, 14.651], [0.315, 6.38, 15.067], [7.324, 7.733, 14.054], [2.069, 7.588, 19.222], [3.738, 2.471, 14.85], [3.927, 6.528, 15.86], [0.736, 10.194, 17.866], [0.589, 4.238, 14.525], [-0.014, 10.126, 15.46], [9.036, 3.238, 13.221], [0.324, 5.445, 17.737]]}, "notes_on_the_results": {"known_limit": "Where our DFT code holds a lanthanide's 4f shell in the core, it uses pslibrary's PAW files with an added f projector. That projector was set by agreement with VASP, so a repeat in VASP isn't wholly independent. "}, "run_times": ["melt and quench of 2 cells with the learned potential PET-MAD, 64 runs (165 atoms): 2,135 to 6,013 s each on 4 vCPUs (AMD EPYC, Intel Xeon).", "r²SCAN relaxation in our DFT code, 128 runs (165 atoms): 300 to 4,334 s each on 16 vCPUs (AMD EPYC, Intel Xeon).", "HSE06 single point in our DFT code, 4 runs (165 atoms): 596 to 1,143 s each on 16 vCPUs (AMD EPYC, Intel Xeon)."]}